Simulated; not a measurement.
{"formula": "BaCa2Se3", "space_group": "P-3m1", "property": "band gap under pressure", "method": {"name": "r²SCAN+rVV10, from cells of slightly less and more volume with the shape and atoms relaxed, at 0 K", "program": "dft", "known_error": "In our tests of r²SCAN on nine mostly stiff crystals without moments, the gap's dE/d ln V was on average 1.0 eV from the measured one and its dE/dP 7 meV per GPa, though a soft crystal's error per GPa can be many times that."}, "notes": ["The remaining notes are on the crystal's structure and ground state.", "The gap in r²SCAN+rVV10 is typically 20 to 30% too narrow, by our tests."], "structure": {"cell": {"a": 4.334, "c": 10.692}, "sites": [["Ba", "1a", 0, 0, 0], ["Ca", "2d", "1/3", "2/3", 0.3449], ["Se", "1b", 0, 0, 0.5], ["Se", "2d", "1/3", "2/3", 0.8091]], "relaxed_in": "r²SCAN+rVV10", "starting_structure": "a calculated one from the Open Quantum Materials Database"}, "values": {"gap_slope_with_pressure_meV_per_GPa": -47.7, "gap_slope_with_log_volume_eV": 2.31, "least_direct_gap_slope_with_log_volume_eV": 1.93, "hydrostatic_bulk_modulus_GPa": 48.3}, "ground_state": {"method": "r²SCAN+rVV10", "program": "dft", "energy_above_hull_meV_per_atom": 37, "band_gap_eV": 2.18, "magnetic_order": "none"}, "notes_on_the_results": {"notes": ["With 2% less and more volume (steps of 0.02 in ln V), and the shape and atoms relaxed, the pressure changes by +1.01 and −0.93 GPa, which is a bulk modulus of 48.3 GPa. Each 1% of volume changes a by 0.35% and c by 0.30%.", "The r²SCAN+rVV10 gap changes by −48 meV when squeezed and by +45 meV when stretched, so dE/d ln V is 2.31 eV and dE/dP is −47.7 meV per GPa.", "The least direct gap changes by −40 meV when squeezed and by +37 meV when stretched, so its dE/d ln V is 1.93 eV and its dE/dP is −39.9 meV per GPa."]}, "run_times": {"this_property": ["r²SCAN+rVV10 relaxation in a fixed cell, 5 runs (6 atoms, 243 k-points): from 6 s (1 step) to 7 s (2 steps) on 16 vCPUs (AMD EPYC), summing to 33 s.", "r²SCAN+rVV10 single point with band energies, 3 runs (6 atoms, 81 k-points, bands at 34 k-points): 7 to 8 s each on 4 vCPUs (AMD EPYC), summing to 22 s.", "Together these used 10 vCPU-minutes."]}}